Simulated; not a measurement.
{"material": "amorphous Cu₅₆Y₂₁Si₁₅Al₈", "family": "amorphous metals", "design": {"base": "Cu", "second": "Si", "second_percent": 15, "third": "Al", "third_percent": 8, "fourth": "Y", "fourth_percent": 21}, "nominal_atomic_percent": {"Al": 8.0, "Cu": 56.0, "Si": 15.0, "Y": 21.0}, "method": "The learned potential PET-MAD-S 1.6 cooled 6 melts of about 100 atoms (starting temperature 1800 to 2100 K) at 20 to 23 K/ps, with its pressure corrected to DFT's, to 45% of their starting temperature, and then to 300 K in a few ps. r²SCAN then relaxed each glass's atoms and volume at 0 K. So fast a quench leaves more disorder than a real glass has, and the composition may really crystallise or unmix. VASP then calculated the cells in r²SCAN at one k-point, without spin. A cell counts as relaxed if no force is over 0.15 eV/Å. A learned potential proposes how the ions follow a strain, and directions in which it slides are pinned. That can leave one cell's modulus a fifth too high. The moduli are Voigt's averages, an upper bound. Neighbours are counted within the mean of their solid-angle shells, and their means are over the atoms. The mean bond length averages each kind of bond's median. In the list of neighbours alone, the pairs of Y with any metal are instead counted up to the first minimum in each pair's radial distribution function, pooled over our metallic glasses: 4.10 Å for Al–Y, 3.88 Å for Cu–Y and 4.48 Å for Y–Y. Those minima are broad, and cutoffs that were 0.1 Å shorter would lower the count around Y by 3%. The longest of those pairs needn't touch. The solid-angle shells leave out a large atom's furthest neighbours, so the mean coordination number is under this list's average of 12.6, and the mean bond length is shorter than it would be over this list's pairs. Counts up to those minima weren't in the check against measurements. The formation energy is from the elements' crystals and molecules, whose runs had their own cutoff and k-meshes, with no correction.", "check_against_measurements": {"summary": "Against measurements on amorphous metals, this method's mean error, and its root-mean-square error in a change, were: density 3% high and 9% (31 cases); Young's modulus 9% low and 17% (58 cases, and 2 with no value). Over amorphous materials of all sorts, they were 1% high and 2% for 50 bond lengths, and 1% high and 13% for 53 coordination numbers. No formation energy or thermal conductivity was compared. Magnetisations were compared almost only for alloys rich in Fe, Co and Ni. The spins start parallel, so a dilute alloy can keep a moment here and really be no ferromagnet, as Co₄₅Y₅₅ did, with 0.12 T.", "properties": {"density": {"bar": "missed, with an error in a change of 9%, against a bar of 5.5% and 80% for predicting no change", "least_change_taken_as_resolved": "10%"}, "Young's modulus": {"bar": "missed, with an error in a change of 17% (20% among films), against a bar of 11% and 81% for predicting no change", "least_change_taken_as_resolved": "22%"}}}, "density_g_per_cm3": {"mean": 6.229, "standard_error": 0.019, "cells": 6}, "youngs_modulus_gpa": null, "mean_coordination": {"mean": 11.45, "standard_error": 0.053, "cells": 6}, "mean_bond_length_angstrom": {"mean": 2.791, "standard_error": 0.002, "cells": 6}, "formation_energy_ev_per_atom": {"mean": -0.294, "standard_error": 0.003, "cells": 6}, "reuss_lower_bound_on_youngs_modulus_gpa": null, "neighbours": {"Al": {"Al": {"number": 0.5, "median_distance_angstrom": 2.824}, "Cu": {"number": 7.042, "median_distance_angstrom": 2.556}, "Si": {"number": 0.812, "median_distance_angstrom": 2.703}, "Y": {"number": 4.0, "median_distance_angstrom": 3.264}}, "Cu": {"Al": {"number": 1.006, "median_distance_angstrom": 2.556}, "Cu": {"number": 5.155, "median_distance_angstrom": 2.581}, "Si": {"number": 1.473, "median_distance_angstrom": 2.435}, "Y": {"number": 3.622, "median_distance_angstrom": 3.039}}, "Si": {"Al": {"number": 0.433, "median_distance_angstrom": 2.703}, "Cu": {"number": 5.5, "median_distance_angstrom": 2.435}, "Si": {"number": 0.2, "median_distance_angstrom": 2.506}, "Y": {"number": 4.0, "median_distance_angstrom": 3.041}}, "Y": {"Al": {"number": 1.524, "median_distance_angstrom": 3.264}, "Cu": {"number": 9.659, "median_distance_angstrom": 3.039}, "Si": {"number": 2.857, "median_distance_angstrom": 3.041}, "Y": {"number": 4.032, "median_distance_angstrom": 3.85}}}, "notes_on_the_results": {"why_null": "Values of youngs_modulus_gpa and reuss_lower_bound_on_youngs_modulus_gpa that aren't known to be sound are left out.", "remarks": ["Cell 4 gave no elastic constants. They came out unstable, which this method's noise can cause.", "Cell 5 gave no elastic constants. They came out unstable, which this method's noise can cause."]}, "run_times": ["melt and quench on the learned potential PET-MAD-S 1.6 (with VASP's single points, to correct its pressure), 6 runs (99 to 101 atoms): 4,095 to 8,791 s each on 4 vCPUs (AMD EPYC, Intel Xeon).", "r²SCAN relaxation in VASP, 6 runs (99 to 101 atoms): 626 to 5,195 s each on 16 vCPUs (AMD EPYC, Intel Xeon).", "r²SCAN elastic constants in VASP, 4 runs (99 to 101 atoms): 1,457 to 2,377 s each on 16 vCPUs (AMD EPYC, Intel Xeon).", "r²SCAN elastic constants in VASP, with no result, 2 runs: 1,371 to 1,597 s each on 16 vCPUs (AMD EPYC)."]}